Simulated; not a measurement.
{"step": "RhF6* → RhF5* + F*", "covered_by": "F*, 10 in the cell, or 9.9 a nm²", "face": "RhAl(110)", "about": "Part of a network of reactions for the thermal atomic layer deposition of RhAl on itself. The slab was cut from the crystal at rev-vdW-DF2's lattice (a = 2.990 Å), and is 6.4 Å thick, with its lowest 50% of atoms held and Al and Rh outermost. In rev-vdW-DF2 it had the lowest surface energy of 8 endings of 5 low-index faces that aren't polar, each in its smallest cell, at chemical potentials midway between those of the film's equilibria with its two neighbouring solids. In rev-vdW-DF2's tests of this slab with Cl, CO and an adatom, a finer k-mesh than the energies' moved an energy of adsorption by up to 0.04 eV (2.3%), a wider cell (where the site was the same) by 0.009 eV (0.5%), and more held layers by 0.06 eV (3.7%), where the percentages are of those energies' mean size.", "method": "Plane-wave PAW DFT in our DFT code. rev-vdW-DF2 made the structures and vibrations, from starts that learned potentials proposed, and r²SCAN+rVV10, optB88-vdW and RPBE are single points on those structures. optB88-vdW is close kin to rev-vdW-DF2, so their agreement shows little. RPBE has no dispersion, so it binds large fragments too weakly, to the slab and to each other. A star marks what is adsorbed. Energies are electronic, with no zero-point energy unless they say so. PET-MAD ran with D3 dispersion. The slab is Al32Rh32, with its lowest 32 atoms held, in a cell of 1.01 nm² by 25 Å, with a dipole correction. Its k-mesh is 2×2 shifted for structures and 3×3 for energies, which are extrapolated from a Gaussian smearing of 0.2 eV. Each energy had a search for lower electronic states. rev-vdW-DF2's also tested for a magnet, and the other methods have spin only where it found one. In a bond or a structure the slab's atoms are marked (s) and the layer's (l), and z is from the slab's highest atom under the layer alone. Atoms count as bonded within 1.22 times the sum of their covalent radii plus 0.1 Å, and hollows of different stacking aren't told apart. Wavenumbers are with the slab held still, so by the reduced mass the stretch of a bond to one of its atoms is too low, by up to about half where that atom is much the lighter. The layer is held still too, so the stretch of a heavy atom's bond to one of its light atoms can be several times too low. The layer's copies are spectators, and whatever the equation names is added to them. Every structure has that same count, which stay whole on the slab but are arranged anew, and its energy is taken against the layer alone, as its own search arranged it, which needn't be the lowest way. What is added can squeeze the spectators into the rest of a small cell, which can cost more than on a wide face at this coverage. Only a metal atom that is added, bare or in a complex, may bond to spectators, and not if one of its ligands is their like. Any other bond to one counts as another species, and so as another step. Whether such a layer would form, or last at a process's temperature, isn't tested here. Each reactant and product is at its lowest found, in a cell of its own with the whole layer. But RhF6* was sought by landing the free molecule, so a lower form may lie behind a barrier. A path may pass through such a form, and the values still count from the given one.", "the_layer_alone_in_rev-vdW-DF2": {"copies_by_their_bonds": {"F to 2 Al": 6, "F to 1 Al": 3, "F to 1 Al and 1 Rh": 1}, "it_rebuilds_the_face": "It moves atoms of the slab by up to about 1.8 Å."}, "search": "The learned potential PET-MAD began 18 scans and 40 guesses with the bonds half made, tried tops in 64 further arrangements of the spectators, and refined the lowest.", "known_errors": ["Against 15 barriers of small molecules on Ru, Rh, Ir and NiAl, derived from measurements (three are those of functionals that match molecular beams, one of them RPBE), the mean absolute error was 0.41 eV (46% of the mean size) in rev-vdW-DF2, 0.50 (55%) in r²SCAN+rVV10, 0.35 (39%) in optB88-vdW and 0.16 (18%) in RPBE. On average rev-vdW-DF2 put the 7 from the gas 0.56 eV (77%) too low, the 5 splittings on the surface 0.29 eV (31%) too low and the 3 recombinations 0.28 eV (22%) too high. In rev-vdW-DF2, 29 differences between them of over 0.2 eV (0.87 on average) were 58% off, and 86% had the right sign. So rev-vdW-DF2 missed our pass mark (0.2 eV and 25%, with differences under 50% off and 85% right in sign). RPBE met it. Trends between faces are barely tested. No measured case had a halogen, a precursor or a large ligand, or was on Mo or a silicide.", "In all 26 whole reactions that were checked against tabulated enthalpies (of metal halides, carbonyls and RuO₄), all four methods put the way from the gaseous precursor to the film too far uphill, by a mean 1.6 to 1.9 eV a molecule (47% to 57% of the mean size). Their spread doesn't show this error, and how it's shared among the steps is unknown.", "That check is of clean faces. Among spectators only two values were checked, water's binding among O on Ru and CO's barrier to burning among O on Rh (with 0.44 of a layer, against the measured 0.5), and the mean absolute error was 0.18 eV (20% of the mean size) in rev-vdW-DF2, 0.33 (37%) in r²SCAN+rVV10, 0.18 (21%) in optB88-vdW and 0.27 (30%) in RPBE. These are too few for a pass.", "A lower arrangement may exist. A fragment that is no step's reactant has seldom had such a start.", "Of 161 random states and tops on covered faces, a search twice as long from another seed found one lower by over 0.1 eV for 29 (18%), by 1.12 eV at most, and only a higher one for 25. It found one for 1 of the 2 that had none.", "In 14 random cases with no spin in the narrower cells, VASP's r²SCAN+rVV10 gave the saddles' heights over their two ends within 0.008 eV of this program's on average (1.0% of their mean size), and 0.04 eV at worst."], "outcome": "Its barrier is unknown, which doesn't show that the step is slow. At the top that was found, a spectator had reacted or been pushed off, or an atom of the slab had left its site. That may mean that the layer leaves it no room or reacts with it, or only that the search failed.", "notes": ["On the clean face's lowest proposed path DFT found no saddle, as it only falls towards the products, so there is no top to compare."], "doubts": ["Some of these results are doubtful; see the notes after them."], "notes_on_the_results": {"doubts": ["RhF6*, with the layer, moves an atom of the slab by about 2.22 Å, so it doesn't simply lie on the face as that was cut.", "In rev-vdW-DF2 1 of 5 starts of RhF6* didn't stay as they were. The lowest of those became RhF5* + F*, 0.20 eV below the given state, which may be short-lived.", "On PET-MAD 30 of 112 starts of RhF6* broke up, so it may split where it reaches the slab, as most of those starts put it in a ready hole in the layer. Its state is only the lowest that stayed whole.", "F*, with the layer, moves an atom of the slab by about 2.34 Å, so it doesn't simply lie on the face as that was cut."]}, "run_times": ["a search for a fragment's layers with the learned potential PET-MAD (84 atoms): 1,673 s on 16 vCPUs (AMD EPYC).", "anneals by molecular dynamics, and relaxations with a learned potential, and not DFT (74 atoms): 95 s on one shared H100.", "relaxations with a learned potential, and not DFT (74 atoms): 2 s on one shared H100.", "rev-vdW-DF2 relaxation of a slab in our DFT code, 4 runs (74 atoms): 67 to 109 s each on 16 vCPUs (AMD EPYC).", "rev-vdW-DF2 single point on a slab in our DFT code, with a search for lower electronic states, 4 runs (74 to 81 atoms): 39 to 594 s each on 16 vCPUs (AMD EPYC, Intel Xeon).", "a search for a fragment's poses with the learned potential PET-MAD (71 atoms): 1,091 s on 16 vCPUs (AMD EPYC).", "a search for a step's saddles with the learned potential PET-MAD, 2 runs (71 to 81 atoms): 720 to 1,503 s each on 16 vCPUs (AMD EPYC).", "a search for a fragment's poses among spectators with the learned potential PET-MAD (81 atoms): 1,001 s on 16 vCPUs (Intel Xeon).", "rev-vdW-DF2 search for a saddle and its ends in our DFT code, with the learned potential PET-MAD choosing the steps (81 atoms): 908 s on 16 vCPUs (AMD EPYC).", "r²SCAN+rVV10 single point on a slab in our DFT code, with a search for lower electronic states, 2 runs (74 to 81 atoms): 98 to 283 s each on 16 vCPUs (AMD EPYC, Intel Xeon).", "optB88-vdW single point on a slab in our DFT code, with a search for lower electronic states, 2 runs (74 to 81 atoms): 29 to 142 s each on 16 vCPUs (AMD EPYC, Intel Xeon).", "RPBE single point on a slab in our DFT code, with a search for lower electronic states, 2 runs (74 to 81 atoms): 23 to 45 s each on 16 vCPUs (AMD EPYC, Intel Xeon).", "rev-vdW-DF2 force constants of an adsorbate by finite differences in our DFT code, 2 runs (81 atoms): 529 to 645 s each on 16 vCPUs (Intel Xeon)."]}